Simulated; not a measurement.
{"formula": "TiNbN", "space_group": "P3m1", "property": "band gap", "method": {"name": "HSE06, without phonons or spin–orbit coupling", "program": "dft", "known_error": "In our tests HSE06 closed several narrow gaps, of up to 0.3 eV, and an optical one of 0.75 eV. A zero can also be false where the real crystal has a lower symmetry."}, "notes": ["The calculation keeps the crystal's symmetry, so it could miss a gap that needs orbitals or charges to order, or atoms to pair."], "values": {"band_gap_eV": 0.0}, "structure": {"cell": {"a": 3.037, "c": 4.864}, "sites": [["Ti", "1a", 0, 0, 0], ["Nb", "1b", "1/3", "2/3", 0.5013], ["N", "1c", "2/3", "1/3", 0.232]], "relaxed_in": "r²SCAN", "starting_structure": "a calculated one from the Alexandria database"}, "ground_state": {"method": "r²SCAN", "program": "dft", "energy_above_hull_meV_per_atom": 70, "band_gap_eV": 0.0, "magnetic_order": "none"}, "notes_on_the_results": {"notes": ["The valence and conduction bands overlap, by at least 0.63 eV."]}, "run_times": {"this_property": ["HSE06 single point with band energies (3 atoms, 450 k-points, bands at 3 k-points): 13 s on 16 vCPUs (Intel Xeon).", "HSE06 single point (3 atoms, 450 k-points): 6 s on 16 vCPUs (AMD EPYC).", "Together these used 5.1 vCPU-minutes."]}}